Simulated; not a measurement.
{"material": "amorphous SiO₂/largely crystalline HfO₂ with an oxide layer of Be", "family": "dipole layers between amorphous silica and largely crystalline hafnia", "design": {"dopant": "Be", "codopant": null, "share": 50}, "added_cations_1e14_per_cm2": {"Be": 7.26}, "method": "Learned potentials made this structure. NEP89 quenched the two films, and PET-MAD relaxed them, and then, with every mass set to 25 u, melted the middle of the stack at 5000 K, held it at 3200 K for 4.5 ps, cooled it to 1400 K in 9 ps and then to 100 K, and relaxed it. r²SCAN at 500 eV (PAW, Γ point, dipole correction) then relaxed it for up to 12 steps, towards 0.12 eV/Å. Atoms tagged 0 stayed where the potentials put them, and those tagged 2 moved as one body. The undoped stacks' and crystalline oxides' values were calculated beforehand in the DFT code, with the same PAW files. A threshold shift is the vacuum step of a blank, which is the same stack with a layer of HfO₂, less this stack's.", "check_against_measurements": "This method missed its check: for six elements, differences between mean shifts were 0.32 V off, where 0.25 was allowed and predicting no change gives 0.44. That supports a large change's direction, and not its size. The other quantities are unchecked. No measured shift was compared for Be.", "limits": "There is no silicon channel, gate metal or fixed charge, and the layer was put at the interface by hand. The potentials have no explicit long-range electrostatics. PET-MAD's energies favour large dipoles more than r²SCAN's do, so it probably exaggerates differences between layers. The slab's free faces can set its gap. The melt's height is fixed by an assumed volume for each oxide, which the added thickness mostly repeats.", "note": "This is one small glass. Its step scatters from glass to glass by 0.6 to 1.2 V, depending on the layer, so only the mean of many is a prediction. A state's shares are as the DFT code divides it among the atoms, and another division would give other shares.", "zero_of_the_shifts": "The blank only adds HfO₂ to HfO₂, which should shift nothing, yet its vacuum step lies 0.26 ± 0.05 V from that of the stack with no layer, for an unknown cause. So the zero of these shifts is unsure by about that much, and those from the blank were mostly more negative than the measured ones.", "threshold_shift_of_all_cells_V": {"mean": 0.151, "standard_error": 0.078, "cells": 127, "mean_from_the_stack_with_no_layer": 0.411}, "r2SCAN": {"vacuum_step_hafnia_less_silica_eV": -1.414, "slab_gap_eV": 4.235, "highest_filled_state_shares": {"O": 0.96, "Si": 0.0, "Hf": 0.04, "Be": 0.0}, "lowest_empty_state_shares": {"O": 0.4, "Si": 0.0, "Hf": 0.6, "Be": 0.0}, "threshold_shift_V": 0.076, "largest_force_left_eV_per_angstrom": 0.086, "dopants": {"Be": {"effective_coordination_number": 3.44, "oxygen_bond_angstrom": 1.6, "share_of_its_oxygens_on_Si": 0.54, "share_of_its_oxygens_on_Hf": 0.67}}, "Si_O_Si_bridges": 39, "oxygens_on_one_Si": 18, "O_O_bonds": 0}, "structure_from_the_learned_potentials": {"cell_angstrom": [10.5, 10.5, 28.0], "elements": "O Si O O O O Si O O O Si O O O Si O O Si O Si O Si O O O Si O Si Si O Si Si O O O O Si O O O O O Si O O O O O Si Si Si Si O O O O O O O O Si O O Si Si Si O O Si O Si O Hf O O O Hf Hf Hf O O O Hf Hf O O O Hf Hf O O Hf O O O O Hf O O Hf Hf Hf O O O O O O Hf O Hf O O O O O Hf O Hf Hf O Hf O Hf O O O O O O Hf O Hf O O O O O Hf Hf O O O O O Be Be O O Be Be O O O Be Be Be O O Be", "tags": "1010111101100101101110101000101111011100001000010010101001000001011011002222222111221221121211111221122211222111212121212121212122112212121112111111111111111111", "positions_angstrom": [[7.266, 0.924, 14.097], [9.276, 6.598, 8.914], [0.178, 1.583, 10.542], [2.996, 5.014, 5.196], [5.084, 1.114, 10.163], [9.41, 0.452, 12.895], [8.637, 5.062, 11.346], [0.984, 9.63, 11.449], [1.563, 6.036, 6.927], [8.588, 6.285, 10.312], [1.581, 9.088, 12.81], [9.256, 2.443, 7.481], [2.486, 1.594, 8.921], [5.624, 9.412, 12.568], [8.118, 1.306, 7.37], [7.312, 1.542, 11.466], [1.87, 5.748, 13.138], [5.619, 5.34, 8.468], [2.781, 0.846, 11.295], [3.551, 0.692, 9.858], [5.033, 2.293, 15.892], [3.418, 9.474, 7.45], [1.709, 9.084, 15.675], [8.483, 7.932, 8.395], [3.156, 3.396, 14.326], [4.455, 5.193, 5.899], [5.246, 6.572, 5.537], [1.819, 4.564, 6.264], [6.806, 8.774, 11.682], [4.248, 5.209, 7.557], [2.46, 10.434, 15.389], [0.166, 3.143, 10.297], [0.365, 4.098, 14.184], [9.131, 3.747, 10.543], [0.328, 7.123, 8.86], [8.113, 8.688, 12.697], [8.151, 1.505, 12.835], [1.05, 3.902, 11.451], [0.644, 3.569, 8.768], [4.739, 2.2, 7.614], [10.146, 8.079, 6.486], [4.772, 8.794, 6.875], [9.298, 9.434, 13.502], [6.522, 4.073, 7.948], [7.016, 1.912, 6.336], [3.622, 9.763, 9.053], [6.17, 6.789, 7.995], [7.032, 9.722, 10.388], [5.922, 2.996, 6.857], [5.887, 7.631, 6.622], [6.681, 0.792, 10.169], [8.675, 8.676, 6.97], [2.84, 8.169, 12.888], [8.685, 10.321, 7.018], [4.508, 5.947, 12.422], [0.257, 4.085, 6.161], [2.465, 3.141, 6.785], [0.195, 8.587, 13.586], [2.119, 8.528, 7.304], [7.323, 1.287, 8.785], [10.026, 3.853, 7.614], [3.101, 0.407, 6.718], [5.366, 3.873, 5.597], [5.749, 5.896, 11.492], [0.922, 7.451, 7.366], [4.591, 2.727, 14.392], [8.503, 3.042, 13.198], [9.201, 5.213, 8.015], [0.637, 4.81, 12.729], [5.452, 5.207, 10.049], [3.167, 1.871, 7.465], [7.318, 8.254, 6.132], [9.626, 2.375, 21.274], [8.271, 9.379, 22.734], [3.02, 5.875, 22.744], [8.27, 5.875, 22.736], [9.639, 5.874, 21.267], [6.969, 4.123, 22.373], [9.638, 9.376, 21.266], [4.52, 1.357, 13.468], [3.572, 6.412, 14.791], [9.079, 9.501, 15.156], [1.724, 7.625, 22.374], [6.976, 7.626, 22.366], [1.627, 5.691, 18.789], [8.212, 0.639, 20.784], [5.821, 2.377, 22.802], [0.406, 2.242, 17.165], [7.767, 6.91, 18.584], [2.962, 4.118, 20.793], [0.947, 8.232, 18.054], [1.716, 0.627, 22.381], [5.604, 8.286, 15.386], [7.195, 2.303, 17.03], [4.14, 7.356, 17.202], [6.389, 7.335, 11.176], [8.432, 0.81, 16.117], [0.568, 2.375, 22.804], [5.491, 4.123, 20.989], [5.656, 10.108, 14.375], [2.971, 4.095, 18.559], [4.386, 5.876, 21.272], [0.243, 4.123, 20.991], [5.831, 5.88, 22.794], [4.947, 0.616, 17.895], [9.681, 2.202, 15.437], [2.975, 7.628, 20.79], [5.49, 0.629, 20.99], [4.374, 2.377, 21.281], [9.702, 3.665, 17.789], [3.133, 0.881, 18.669], [4.135, 5.858, 19.176], [5.832, 9.374, 22.796], [6.767, 8.583, 18.425], [5.501, 7.627, 20.978], [9.812, 0.547, 17.471], [6.969, 0.628, 22.373], [6.562, 10.463, 16.27], [4.386, 9.377, 21.274], [2.654, 7.493, 18.728], [3.012, 2.378, 22.762], [5.292, 9.183, 17.351], [8.213, 4.116, 20.785], [10.485, 5.434, 17.639], [0.579, 5.879, 22.798], [1.67, 2.323, 18.784], [3.02, 9.378, 22.746], [4.155, 2.526, 19.175], [0.242, 0.63, 20.99], [2.961, 0.639, 20.795], [2.21, 4.996, 15.075], [4.319, 4.584, 17.009], [1.718, 4.122, 22.38], [8.263, 2.377, 22.753], [3.698, 9.31, 18.96], [0.253, 7.626, 20.981], [2.126, 1.01, 16.575], [8.226, 7.628, 20.78], [6.44, 3.977, 16.285], [0.059, 8.222, 16.25], [9.017, 7.074, 17.066], [0.578, 9.373, 22.797], [1.621, 4.03, 16.828], [8.012, 4.431, 15.1], [6.508, 5.634, 17.658], [3.206, 0.895, 12.769], [1.128, 0.556, 11.028], [5.827, 3.778, 14.154], [0.765, 6.387, 15.927], [9.373, 3.498, 14.559], [4.412, 7.327, 15.595], [4.025, 10.179, 15.547], [9.72, 5.542, 12.436], [9.416, 5.96, 19.246], [4.887, 5.857, 17.771], [5.844, 1.374, 16.891], [3.306, 6.671, 13.137], [2.148, 0.128, 13.724], [7.134, 5.007, 12.11], [7.3, 4.119, 13.633]]}, "structure_after_r2SCAN": {"cell_angstrom": [10.5, 10.5, 28.0], "elements": "O Si O O O O Si O O O Si O O O Si O O Si O Si O Si O O O Si O Si Si O Si Si O O O O Si O O O O O Si O O O O O Si Si Si Si O O O O O O O O Si O O Si Si Si O O Si O Si O Hf O O O Hf Hf Hf O O O Hf Hf O O O Hf Hf O O Hf O O O O Hf O O Hf Hf Hf O O O O O O Hf O Hf O O O O O Hf O Hf Hf O Hf O Hf O O O O O O Hf O Hf O O O O O Hf Hf O O O O O Be Be O O Be Be O O O Be Be Be O O Be", "tags": "1010111101100101101110101000101111011100001000010010101001000001011011002222222111221221121211111221122211222111212121212121212122112212121112111111111111111111", "positions_angstrom": [[7.159, 0.808, 14.085], [9.276, 6.598, 8.914], [0.124, 1.492, 10.448], [2.996, 5.014, 5.196], [5.05, 1.124, 10.171], [9.342, 0.373, 12.913], [8.604, 5.005, 11.325], [0.885, 9.537, 11.443], [1.563, 6.036, 6.927], [8.605, 6.256, 10.318], [1.476, 8.968, 12.797], [9.256, 2.443, 7.481], [2.486, 1.594, 8.921], [5.552, 9.313, 12.546], [8.118, 1.306, 7.37], [7.275, 1.456, 11.457], [1.814, 5.576, 13.156], [5.619, 5.34, 8.468], [2.703, 0.751, 11.275], [3.524, 0.682, 9.861], [4.908, 2.169, 15.852], [3.418, 9.474, 7.45], [1.546, 8.99, 15.708], [8.483, 7.932, 8.395], [3.043, 3.241, 14.28], [4.455, 5.193, 5.899], [5.246, 6.572, 5.537], [1.819, 4.564, 6.264], [6.729, 8.714, 11.63], [4.248, 5.209, 7.557], [2.326, 10.311, 15.376], [0.121, 3.065, 10.266], [0.273, 3.928, 14.192], [9.091, 3.69, 10.51], [0.328, 7.123, 8.86], [8.05, 8.62, 12.622], [8.066, 1.405, 12.847], [0.988, 3.753, 11.47], [0.644, 3.569, 8.768], [4.739, 2.2, 7.614], [10.146, 8.079, 6.486], [4.772, 8.794, 6.875], [9.195, 9.35, 13.487], [6.522, 4.073, 7.948], [7.016, 1.912, 6.336], [3.622, 9.763, 9.053], [6.17, 6.789, 7.995], [6.926, 9.67, 10.336], [5.922, 2.996, 6.857], [5.887, 7.631, 6.622], [6.64, 0.757, 10.142], [8.675, 8.676, 6.97], [2.716, 8.027, 12.884], [8.685, 10.321, 7.018], [4.47, 5.88, 12.421], [0.257, 4.085, 6.161], [2.465, 3.141, 6.785], [0.087, 8.484, 13.587], [2.119, 8.528, 7.304], [7.323, 1.287, 8.785], [10.026, 3.853, 7.614], [3.101, 0.407, 6.718], [5.366, 3.873, 5.597], [5.707, 5.831, 11.486], [0.922, 7.451, 7.366], [4.485, 2.584, 14.341], [8.414, 2.942, 13.196], [9.201, 5.213, 8.015], [0.573, 4.651, 12.754], [5.414, 5.157, 10.037], [3.167, 1.871, 7.465], [7.318, 8.254, 6.132], [9.355, 2.217, 21.258], [8.0, 9.221, 22.718], [2.75, 5.716, 22.728], [8.0, 5.716, 22.72], [9.368, 5.716, 21.251], [6.699, 3.964, 22.357], [9.368, 9.218, 21.25], [4.412, 1.2, 13.446], [3.486, 6.274, 14.779], [8.929, 9.382, 15.131], [1.453, 7.466, 22.358], [6.705, 7.467, 22.35], [1.43, 5.539, 18.797], [7.942, 0.481, 20.768], [5.55, 2.219, 22.786], [0.235, 2.121, 17.149], [7.573, 6.777, 18.519], [2.692, 3.959, 20.777], [0.752, 7.995, 17.98], [1.445, 0.469, 22.365], [5.484, 8.157, 15.382], [7.032, 2.187, 17.033], [3.98, 7.221, 17.184], [6.344, 7.263, 11.134], [8.265, 0.687, 16.133], [0.298, 2.217, 22.788], [5.221, 3.964, 20.973], [5.542, 9.975, 14.364], [2.765, 3.943, 18.545], [4.116, 5.717, 21.256], [-0.028, 3.964, 20.975], [5.56, 5.722, 22.778], [4.753, 0.491, 17.87], [9.526, 2.053, 15.424], [2.704, 7.469, 20.774], [5.22, 0.471, 20.974], [4.104, 2.218, 21.265], [9.536, 3.558, 17.748], [2.937, 0.734, 18.647], [3.931, 5.7, 19.144], [5.561, 9.215, 22.78], [6.588, 8.462, 18.413], [5.231, 7.468, 20.962], [9.622, 0.452, 17.5], [6.698, 0.47, 22.357], [6.397, 10.348, 16.272], [4.115, 9.218, 21.258], [2.464, 7.337, 18.703], [2.741, 2.22, 22.746], [5.115, 9.061, 17.336], [7.942, 3.958, 20.769], [10.312, 5.328, 17.625], [0.308, 5.72, 22.782], [1.466, 2.16, 18.778], [2.749, 9.22, 22.73], [3.941, 2.382, 19.156], [-0.028, 0.471, 20.974], [2.691, 0.48, 20.779], [2.15, 4.835, 15.11], [4.076, 4.471, 16.942], [1.447, 3.964, 22.364], [7.992, 2.219, 22.737], [3.482, 9.165, 18.941], [-0.018, 7.468, 20.965], [1.982, 0.913, 16.533], [7.955, 7.469, 20.764], [6.296, 3.847, 16.253], [-0.096, 8.032, 16.141], [8.841, 6.954, 17.019], [0.308, 9.214, 22.781], [1.458, 3.884, 16.831], [7.879, 4.299, 15.106], [6.299, 5.497, 17.609], [3.086, 0.777, 12.76], [1.046, 0.453, 10.983], [5.725, 3.624, 14.089], [0.621, 6.211, 15.862], [9.269, 3.362, 14.556], [4.305, 7.194, 15.592], [3.885, 10.027, 15.524], [9.679, 5.425, 12.446], [9.18, 5.808, 19.212], [4.677, 5.714, 17.73], [5.683, 1.249, 16.882], [3.216, 6.529, 13.14], [2.034, -0.01, 13.702], [7.096, 4.944, 12.087], [7.21, 4.001, 13.624]]}, "run_times": ["melt and quench of 2 cells with the learned potential PET-MAD, 64 runs (160 atoms): 2,552 to 5,423 s each on 4 vCPUs (AMD EPYC, Intel Xeon).", "r²SCAN relaxation, 127 runs (160 atoms): 100 to 763 s each on 16 vCPUs (AMD EPYC, Intel Xeon).", "HSE06 single point, 4 runs (160 atoms): 381 to 795 s each on 16 vCPUs (AMD EPYC, Intel Xeon)."]}